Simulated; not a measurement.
{"formula": "RbTlCo2Br8", "space_group": "P-1", "property": "electric field gradients and quadrupole couplings", "method": {"name": "r²SCAN+U+rVV10 (U = 2.3 eV on Co)", "program": "dft", "known_error": "In our tests on 74 crystals, none a known magnet or with a U, 83 quadrupole couplings lay typically 10% from the measured ones, but small ones can be far off, and in four salts with nearly degenerate d orbitals Fe's Mössbauer splittings were mostly 1.6 to 3 times too large."}, "notes": ["The gradients are for atoms at rest. Vzz is the tensor's principal value of largest size. A coupling is the size of eQVzz/h, for the isotope's tabulated quadrupole moment Q (Stone, IAEA, INDC(NDS)-0833, 2021). A site's number counts its element's sites in the structure's order.", "Spin–orbit coupling is left out, which can move the gradients at and beside Tl. In our tests it moved some heavy elements' by next to nothing, and Bi's in Bi₂Se₃ by over half.", "We haven't compared a gradient at Tl with measurement, so the known error doesn't cover it.", "The gradients are those of the magnetic state, whose order, uneven filling of the orbitals or slight distortion can give a site a gradient or an asymmetry that the structure's symmetry forbids. Where it makes a site's atoms differ, the largest is given. An NQR line leaves out the hyperfine field of that order, which would split it.", "The remaining notes are on the crystal's structure and ground state.", "In our tests on five chlorides and bromides, the gap in r²SCAN with a U was up to 1.5 eV too narrow.", "r²SCAN+U+rVV10 can choose the wrong magnetic order, or give one to a crystal that really has none.", "With a U, an order of the d orbitals can distort a crystal far more than it really does."], "caution": "The crystal's structure or ground state is in some doubt; see the notes after the results.", "structure": {"cell": {"a": 6.82, "b": 6.972, "c": 10.251, "alpha": 71.32, "beta": 70.61, "gamma": 61.74}, "sites": [["Rb", "1a", 0, 0, 0], ["Tl", "1h", 0.5, 0.5, 0.5], ["Co", "2i", 0.2693, 0.2529, 0.2255], ["Br", "2i", 0.0359, 0.4359, 0.6952], ["Br", "2i", 0.1815, 0.9444, 0.312], ["Br", "2i", 0.336, 0.3373, 0.9823], ["Br", "2i", 0.4141, 0.8428, 0.6887]], "relaxed_in": "r²SCAN+U+rVV10 (U = 2.3 eV on Co)", "starting_structure": "a calculated one from the Alexandria database"}, "values": {"sites": {"Rb": {"Vzz_1e21_V_per_m2": -2.18, "asymmetry": 0.11, "isotope": "87Rb", "quadrupole_coupling_size_MHz": 7.03, "highest_NQR_line_MHz": 3.52}, "Tl": {"Vzz_1e21_V_per_m2": -1.72, "asymmetry": 0.7}, "Co": {"Vzz_1e21_V_per_m2": 15.3, "asymmetry": 0.13, "isotope": "59Co", "quadrupole_coupling_size_MHz": 155, "highest_NQR_line_MHz": 33.2}, "Br1": {"Vzz_1e21_V_per_m2": 23.7, "asymmetry": 0.19, "Vzz_axis": "towards a neighbouring Co", "isotope": "79Br", "quadrupole_coupling_size_MHz": 177, "highest_NQR_line_MHz": 88.9}, "Br2": {"Vzz_1e21_V_per_m2": 23.7, "asymmetry": 0.51, "Vzz_axis": "towards a neighbouring Co", "isotope": "79Br", "quadrupole_coupling_size_MHz": 177, "highest_NQR_line_MHz": 92.1}, "Br3": {"Vzz_1e21_V_per_m2": 23.9, "asymmetry": 0.14, "Vzz_axis": "towards a neighbouring Co", "isotope": "79Br", "quadrupole_coupling_size_MHz": 178, "highest_NQR_line_MHz": 89.5}, "Br4": {"Vzz_1e21_V_per_m2": 23.5, "asymmetry": 0.26, "Vzz_axis": "towards a neighbouring Co", "isotope": "79Br", "quadrupole_coupling_size_MHz": 175, "highest_NQR_line_MHz": 88.7}}}, "ground_state": {"method": "r²SCAN+U+rVV10", "program": "dft", "energy_above_hull_meV_per_atom": 161, "magnetic_order": "antiferromagnetic"}, "notes_on_the_results": {"notes": ["By Löwdin's projections, Br1's p orbital along the axis of Vzz holds 1.68 electrons, and the two across it 1.88 each on average; Br2's p orbital along the axis of Vzz holds 1.68 electrons, and the two across it 1.88 each on average; Br3's p orbital along the axis of Vzz holds 1.68 electrons, and the two across it 1.90 each on average. These counts move charge from anions to cations, so they compare only between sites with like neighbours, and to about 0.03 electron. In our tests such counts followed large changes of a gradient, but not always those of about 10%.", "The remaining notes are on the crystal's structure and ground state.", "The crystal's relaxation began in space group R-3 with 12 atoms in the primitive cell, and didn't keep that symmetry.", "The electrons with a U may settle in several states, and this is the lowest that a search found in this cell."]}, "run_times": {"this_property": ["r²SCAN+U+rVV10 single point with electric field gradients (24 atoms, 54 k-points, spin-polarised): 84 s on 16 vCPUs (Intel Xeon).", "r²SCAN+U+rVV10 single point (24 atoms, 54 k-points, spin-polarised): 2.1 min on 16 vCPUs (Intel Xeon).", "Together these used 55 vCPU-minutes."]}}